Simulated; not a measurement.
{"formula": "Sr3As2", "space_group": "Pnma", "property": "lattice thermal conductivity", "of": {"temperature_K": 600}, "method": {"name": "the phonons' Boltzmann equation with three-phonon, four-phonon and isotope scattering, and wave-like tunnelling between branches, on forces from r²SCAN+rVV10", "program": "The DFT code, phono3py 4.13 and FourPhonon 1.3, with our own scripts for the force constants", "known_error": "In our test of r²SCAN near 300 K on 7 crystals with such strongly damped phonons, it was typically a factor of 1.4 from the measured value, and mostly too low."}, "notes": ["The conductivity is a mean over directions, for the perfect lattice as it is at 0 K, whether or not that survives to this temperature.", "The force constants were fitted to the forces in 70 randomly displaced supercells, with Born charges found by perturbation theory with r²SCAN.", "The strongest bonds set the cubic forces' share, which says little of a loosely held atom.", "The carriers' medians are weighted by the heat that each mode carries, and that of the free path needn't be the product of the other two. These medians follow whichever modes still carry the heat, so more scattering can raise them.", "Branches are counted from the lowest at each wavevector.", "The phonons' mesh has 315 wavevectors, and a listed mode's share of the heat is that of all its equivalent wavevectors together. The modes nearest Γ also stand for the longer waves that the mesh misses, so their shares, and those of the lowest frequencies, depend on the mesh.", "Tunnelling between branches is in the conductivity, and is left out of the shares of the heat and of the medians.", "An element's sites are numbered in the order in which the structure lists them.", "Wavevectors q are in the reciprocal axes of the conventional cell.", "The remaining notes are on the crystal's structure and ground state.", "The gap in r²SCAN+rVV10 is typically 20 to 30% too narrow, by our tests."], "caution": "Some of these results are doubtful; see the notes after them.", "values": {"conductivity_W_per_m_K": 0.86, "conductivity_by_axis_W_per_m_K": {"a": 0.82, "b": 1.1, "c": 0.67}, "isotopically_pure_conductivity_W_per_m_K": 0.86, "conductivity_in_100_nm_grains_W_per_m_K": 0.78, "conductivity_by_axis_within_one_100_nm_grain_W_per_m_K": {"a": 0.75, "b": 0.98, "c": 0.62}, "frequency_below_which_heat_is_carried_in_100_nm_grains_cm-1": {"50%": 48, "90%": 119}, "percent_of_heat_by_the_lowest_three_branches_in_100_nm_grains": 47, "lattice_thermal_diffusivity_mm2_per_s": 0.66, "isochoric_heat_capacity_MJ_per_m3_K": 1.3, "heat_carriers": {"median_free_path_nm": 6.3, "median_speed_km_per_s": 2.1, "median_lifetime_ps": 2.9, "percent_of_heat_capacity_that_carries_half_the_heat": 1.5}, "frequency_below_which_heat_is_carried_cm-1": {"50%": 42, "90%": 115}, "percent_of_heat_by_frequency_cm-1": {"0 to 20": 14, "20 to 40": 31, "40 to 60": 20, "60 to 80": 11, "80 to 100": 9, "100 to 120": 7, "120 to 140": 3, "140 to 160": 2, "over 160": 3}, "percent_of_heat_by_branch": {"1": 19, "2": 17, "3": 16, "4": 4, "5": 8, "6": 2, "7 to 60": 34}, "modes_that_carry_the_most_heat": [{"branch": 3, "at": "q = (0, 1/15, 0)", "equivalent_wavevectors": 2, "frequency_cm-1": 21, "speed_km_per_s": 4.2, "lifetime_ps": 22, "percent_of_heat": 3.8}, {"branch": 5, "at": "q = (1/7, 1/15, 1/3)", "equivalent_wavevectors": 8, "frequency_cm-1": 40, "speed_km_per_s": 3.6, "lifetime_ps": 4.1, "percent_of_heat": 2.2}, {"branch": 3, "at": "q = (1/7, 1/15, 0)", "equivalent_wavevectors": 4, "frequency_cm-1": 31, "speed_km_per_s": 4.0, "lifetime_ps": 6.4, "percent_of_heat": 2.2}, {"branch": 3, "at": "q = (1/7, 0, 0)", "equivalent_wavevectors": 2, "frequency_cm-1": 22, "speed_km_per_s": 3.7, "lifetime_ps": 12, "percent_of_heat": 2.1}, {"branch": 2, "at": "q = (1/7, 1/15, 1/3)", "equivalent_wavevectors": 8, "frequency_cm-1": 24, "speed_km_per_s": 2.3, "lifetime_ps": 8.2, "percent_of_heat": 1.8}, {"branch": 1, "at": "q = (1/7, 1/15, 0)", "equivalent_wavevectors": 4, "frequency_cm-1": 17, "speed_km_per_s": 2.1, "lifetime_ps": 18, "percent_of_heat": 1.7}, {"branch": 1, "at": "q = (0, 1/15, 1/3)", "equivalent_wavevectors": 4, "frequency_cm-1": 19, "speed_km_per_s": 2.2, "lifetime_ps": 13, "percent_of_heat": 1.5}, {"branch": 3, "at": "q = (0, 0, 1/3)", "equivalent_wavevectors": 2, "frequency_cm-1": 25, "speed_km_per_s": 3.5, "lifetime_ps": 7.5, "percent_of_heat": 1.4}], "heat_capacity_weighted_anharmonic_linewidth_percent_of_frequency": 4.1, "cubic_forces_at_classical_thermal_displacements_percent_of_harmonic": 24, "four_phonon_percent_of_heat_carrying_phonons_scattering": 13, "tunnelling_percent_of_conductivity": 30}, "structure": {"cell": {"a": 8.126, "b": 4.536, "c": 17.212}, "sites": [["Sr", "4c", 0.0178, 0.25, 0.106], ["Sr", "4c", 0.1425, 0.25, 0.7172], ["Sr", "4c", 0.369, 0.25, 0.9363], ["As", "4c", 0.1537, 0.25, 0.3007], ["As", "4c", 0.2681, 0.25, 0.5448]], "relaxed_in": "r²SCAN+rVV10", "starting_structure": "a guess, made by putting other elements into another crystal's structure, and relaxing or resizing it with learned potentials"}, "ground_state": {"method": "r²SCAN+rVV10", "program": "dft", "energy_above_hull_meV_per_atom": 0, "magnetic_order": "none"}, "notes_on_the_results": {"notes": ["The conductivity would be 12% higher without four-phonon scattering, and unchanged in the relaxation-time approximation.", "Our own correction for the longest sound waves, which phono3py's mesh samples poorly, gives 8% of the conductivity.", "The grains' walls are taken to scatter every phonon. The conductivity in grains includes 0.26 W/(m K) of tunnelling, which was calculated again with the walls' scattering added to the modes' widths. The values by axis within one grain include tunnelling.", "Tunnelling isn't calculated again for the mean values without four-phonon scattering and with one isotope of each element, but is held at 0.26 W/(m K).", "By the fitted force constants, the lowest optical mode at Γ is 41 cm⁻¹, moving the atoms mostly along b, with 70% of its kinetic energy on Sr (44% on Sr3 and 24% on Sr1) and 30% on As (27% on As2); and the lowest mode of the waves that double the cell, at q = (0, 0, 1/2), is 23 cm⁻¹, moving the atoms mostly along b, with 65% of its kinetic energy on Sr (23% on Sr3 and 21% on Sr2) and 35% on As (18% on As2 and 17% on As1). Under 40 cm⁻¹ the fit can be off by tens of cm⁻¹, and can hide a weak instability. A mode can be low because its atoms are heavy, so these shares needn't show which atom is held most loosely.", "At 600 K its phonons are strongly damped. Heat then also shifts their frequencies, which is left out, and can change the value by a third or more.", "A separate calculation of its harmonic spectrum, by frozen waves, found no imaginary mode at its own wavevectors."]}, "run_times": {"this_property": ["Drawing of randomly displaced supercells: 2 s on 4 vCPUs (AMD EPYC).", "r²SCAN+rVV10 single point, 74 runs: from 11 s (60 atoms, 4 k-points) to 58 s (100 atoms, 6 k-points) on 16 vCPUs, summing to 26 min.", "r²SCAN DFPT permittivity and Born charges with their ground state (20 atoms, 48 k-points, 135-point k-mesh for the density and further k-points of its own for the field's response): 2.5 min on 16 vCPUs (AMD EPYC).", "phono3py and FourPhonon, phonon Boltzmann transport with three-phonon scattering and randomly sampled four-phonon processes, after a fit of force constants to given forces (20 atoms, 315 three-phonon q-points): 3.7 min on 16 vCPUs (AMD EPYC).", "Together these used 8.7 vCPU-hours."]}}